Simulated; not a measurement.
{"material": "amorphous SiO₂/largely crystalline HfO₂ with an oxide layer of 75% Y and 25% B", "family": "dipole layers between amorphous silica and largely crystalline hafnia", "design": {"dopant": "Y", "codopant": "B", "share": 25}, "added_cations_1e14_per_cm2": {"B": 1.81, "Y": 5.44}, "method": "Learned potentials made this structure. NEP89 quenched the two films, and PET-MAD relaxed them, and then, with every mass set to 25 u, melted the middle of the stack at 5000 K, held it at 3200 K for 4.5 ps, cooled it to 1400 K in 9 ps and then to 100 K, and relaxed it. r²SCAN at 500 eV (PAW, Γ point, dipole correction) then relaxed it for up to 12 steps, towards 0.12 eV/Å. Atoms tagged 0 stayed where the potentials put them, and those tagged 2 moved as one body. The undoped stacks' and crystalline oxides' values were calculated beforehand in the DFT code, with the same PAW files. A threshold shift is the vacuum step of a blank, which is the same stack with a layer of HfO₂, less this stack's.", "check_against_measurements": "This method missed its check: for six elements, differences between mean shifts were 0.32 V off, where 0.25 was allowed and predicting no change gives 0.44. That supports a large change's direction, and not its size. The other quantities are unchecked. No measured shift was compared for B. Measured with Y alone, in other stacks: −0.14 V for 0.1 nm of its oxide, and −0.22 V for 0.7 nm (Zheng et al., IEEE Transactions on Electron Devices, 2022).", "limits": "There is no silicon channel, gate metal or fixed charge, and the layer was put at the interface by hand. The potentials have no explicit long-range electrostatics. PET-MAD's energies favour large dipoles more than r²SCAN's do, so it probably exaggerates differences between layers. The slab's free faces can set its gap. The melt's height is fixed by an assumed volume for each oxide, which the added thickness mostly repeats.", "note": "This is one small glass. Its step scatters from glass to glass by 0.6 to 1.2 V, depending on the layer, so only the mean of many is a prediction. A state's shares are as the DFT code divides it among the atoms, and another division would give other shares.", "zero_of_the_shifts": "The blank only adds HfO₂ to HfO₂, which should shift nothing, yet its vacuum step lies 0.26 ± 0.05 V from that of the stack with no layer, for an unknown cause. So the zero of these shifts is unsure by about that much, and those from the blank were mostly more negative than the measured ones.", "threshold_shift_of_all_cells_V": {"mean": -0.289, "standard_error": 0.069, "cells": 127, "mean_from_the_stack_with_no_layer": -0.021}, "r2SCAN": {"vacuum_step_hafnia_less_silica_eV": -0.021, "slab_gap_eV": 4.243, "highest_filled_state_shares": {"Si": 0.0, "O": 0.95, "Hf": 0.05, "B": 0.0, "Y": 0.0}, "lowest_empty_state_shares": {"Si": 0.0, "O": 0.4, "Hf": 0.58, "B": 0.0, "Y": 0.01}, "threshold_shift_V": -0.376, "largest_force_left_eV_per_angstrom": 0.104, "dopants": {"B": {"effective_coordination_number": 2.98, "oxygen_bond_angstrom": 1.364, "share_of_its_oxygens_on_Si": 1.0, "share_of_its_oxygens_on_Hf": 0.0}, "Y": {"effective_coordination_number": 5.32, "oxygen_bond_angstrom": 2.274, "share_of_its_oxygens_on_Si": 0.74, "share_of_its_oxygens_on_Hf": 0.48}}, "Si_O_Si_bridges": 36, "oxygens_on_one_Si": 25, "O_O_bonds": 0}, "structure_from_the_learned_potentials": {"cell_angstrom": [10.5, 10.5, 30.0], "elements": "Si O O Si Si Si Si O O Si Si O Si O O O O O O Si O O Si O O O O Si O Si O Si O O O O O O Si O O O Si O Si O Si Si O Si O Si Si O O Si O O O O O O O Si O Si O O O O O O O O O O Hf O O O O O O Hf Hf O Hf Hf Hf Hf O Hf O O Hf Hf Hf O O O O O O Hf Hf O O O O O O O Hf O O Hf O O O O O Hf O Hf O O O O O O O Hf O Hf O Hf Hf O O O Hf O Hf Hf B O O O O O O Y Y B O O O O O Y O Y Y Y", "tags": "11100111110010101000110110011010100010101011100001110010100110110111010111121121121111111211121121112122112111212211122121112212122112112111221111111111111111111111", "positions_angstrom": [[8.728, 8.516, 16.021], [4.642, 4.212, 10.86], [3.437, 8.243, 11.552], [3.596, 3.694, 6.638], [5.059, 10.08, 8.458], [7.423, 3.914, 14.174], [0.734, 2.323, 15.621], [8.057, 1.044, 11.363], [0.244, 1.003, 16.598], [3.751, 6.908, 15.671], [6.963, 6.134, 8.225], [6.933, 4.547, 8.516], [9.559, 1.304, 10.878], [4.485, 0.013, 5.247], [6.232, 6.025, 11.927], [4.47, 0.942, 7.761], [0.955, 1.122, 14.392], [0.477, 1.61, 7.905], [4.698, 9.013, 7.31], [1.615, 8.083, 7.096], [0.245, 6.032, 13.93], [10.052, 5.557, 9.411], [4.222, 6.594, 6.59], [9.801, 2.843, 10.326], [7.306, 3.813, 10.884], [10.227, 4.294, 7.247], [6.672, 10.283, 8.624], [1.95, 8.951, 11.713], [4.506, 0.866, 11.978], [5.058, 1.201, 6.244], [0.366, 3.491, 14.215], [3.952, 9.093, 5.846], [9.991, 0.196, 9.752], [4.401, 7.62, 5.31], [2.312, 8.982, 5.887], [0.42, 6.954, 7.024], [0.769, 8.063, 11.134], [8.428, 6.353, 7.522], [4.313, 3.14, 9.635], [5.656, 6.439, 7.333], [8.227, 6.983, 15.946], [4.059, 3.789, 8.185], [3.054, 1.2, 11.42], [3.168, 2.128, 10.102], [7.101, 3.199, 9.377], [4.502, 2.638, 5.794], [7.608, 0.792, 7.725], [0.862, 3.185, 7.722], [8.03, 2.126, 8.597], [6.865, 7.331, 11.195], [3.696, 8.33, 14.906], [0.156, 4.225, 10.174], [9.959, 5.845, 7.763], [2.048, 3.235, 6.622], [8.096, 7.952, 11.985], [10.395, 0.1, 8.158], [6.938, 7.01, 9.604], [1.39, 3.783, 9.148], [3.802, 5.15, 5.989], [4.331, 9.565, 9.78], [2.145, 10.417, 11.039], [8.996, 0.065, 7.296], [10.451, 1.148, 12.254], [6.032, 4.444, 11.681], [0.916, 9.347, 7.897], [10.234, 4.636, 13.259], [5.726, 2.354, 9.52], [5.755, 8.571, 11.355], [6.688, 1.162, 6.409], [0.325, 4.655, 11.742], [2.917, 7.122, 7.505], [8.593, 4.703, 13.366], [3.577, 10.417, 20.678], [0.854, 0.52, 20.408], [5.762, 9.174, 18.525], [6.781, 0.324, 24.753], [2.097, 6.547, 18.705], [7.945, 6.923, 18.598], [8.711, 6.1, 23.113], [3.932, 2.756, 20.506], [0.07, 6.263, 17.831], [9.975, 4.06, 22.371], [6.076, 3.726, 13.181], [7.344, 5.386, 20.01], [10.319, 4.167, 18.534], [6.668, 4.57, 15.468], [3.131, 3.35, 18.737], [4.924, 7.574, 19.879], [0.218, 2.424, 21.321], [5.308, 5.9, 23.622], [9.12, 7.666, 20.974], [5.635, 2.314, 21.635], [8.923, 9.943, 19.928], [3.621, 9.491, 23.581], [6.882, 10.12, 19.858], [10.401, 6.016, 21.774], [7.647, 7.678, 22.406], [3.326, 5.344, 19.783], [2.308, 2.921, 15.773], [8.013, 1.162, 17.742], [6.693, 4.901, 24.596], [0.873, 7.205, 20.139], [0.413, 7.601, 22.876], [5.541, 9.942, 23.562], [9.712, 7.757, 18.942], [1.82, 4.616, 17.851], [7.455, 2.766, 22.663], [6.452, 6.05, 21.717], [5.837, 1.732, 16.519], [3.9, 7.457, 21.542], [2.033, 2.563, 22.497], [0.825, 9.356, 18.458], [2.785, 0.635, 22.325], [6.106, 7.971, 23.733], [5.202, 7.038, 16.438], [6.895, 5.997, 17.038], [10.389, 3.47, 16.602], [6.426, 0.356, 21.945], [4.667, 4.187, 22.599], [6.442, 8.504, 20.927], [3.554, 6.632, 24.124], [2.957, 4.212, 21.621], [1.278, 3.746, 20.132], [7.432, 0.98, 15.653], [8.589, 9.357, 23.024], [9.933, 0.892, 22.468], [5.955, 1.35, 19.657], [8.945, 2.487, 24.702], [4.795, 3.641, 17.624], [1.881, 5.726, 22.09], [4.501, 1.378, 23.149], [6.599, 2.67, 18.272], [9.376, 5.2, 20.066], [8.223, 1.016, 23.583], [7.821, 4.327, 18.01], [10.23, 9.45, 21.787], [8.347, 4.143, 23.798], [6.017, 0.382, 14.378], [9.722, 2.385, 19.432], [6.588, 3.595, 20.192], [2.504, 7.759, 22.88], [1.499, 9.69, 22.629], [10.011, 0.537, 18.475], [2.588, 10.238, 18.925], [1.014, 1.456, 13.035], [7.428, 9.431, 15.723], [8.058, 2.484, 14.558], [2.191, 1.986, 12.573], [1.53, 9.107, 13.293], [3.187, 10.148, 16.927], [5.752, 6.03, 18.884], [1.569, 9.614, 15.438], [4.452, 3.332, 15.437], [4.46, 8.761, 10.871], [2.262, 1.649, 18.449], [9.161, 9.088, 17.477], [3.304, 8.149, 18.881], [2.377, 6.985, 16.609], [9.951, 8.786, 14.996], [1.308, 5.143, 15.731], [3.572, 5.393, 15.07], [6.413, 0.11, 12.284], [10.079, 7.889, 12.882], [5.099, 9.433, 16.276]]}, "structure_after_r2SCAN": {"cell_angstrom": [10.5, 10.5, 30.0], "elements": "Si O O Si Si Si Si O O Si Si O Si O O O O O O Si O O Si O O O O Si O Si O Si O O O O O O Si O O O Si O Si O Si Si O Si O Si Si O O Si O O O O O O O Si O Si O O O O O O O O O O Hf O O O O O O Hf Hf O Hf Hf Hf Hf O Hf O O Hf Hf Hf O O O O O O Hf Hf O O O O O O O Hf O O Hf O O O O O Hf O Hf O O O O O O O Hf O Hf O Hf Hf O O O Hf O Hf Hf B O O O O O O Y Y B O O O O O Y O Y Y Y", "tags": "11100111110010101000110110011010100010101011100001110010100110110111010111121121121111111211121121112122112111212211122121112212122112112111221111111111111111111111", "positions_angstrom": [[8.95, 8.665, 15.928], [4.668, 4.198, 10.868], [3.441, 8.143, 11.445], [3.596, 3.694, 6.638], [5.059, 10.08, 8.458], [7.593, 4.008, 14.082], [0.985, 2.436, 15.517], [8.074, 1.046, 11.359], [0.55, 1.163, 16.552], [4.022, 7.046, 15.485], [6.963, 6.134, 8.225], [6.933, 4.547, 8.516], [9.576, 1.313, 10.878], [4.485, 0.013, 5.247], [6.274, 6.041, 11.913], [4.47, 0.942, 7.761], [1.114, 1.182, 14.318], [0.477, 1.61, 7.905], [4.698, 9.013, 7.31], [1.615, 8.083, 7.096], [0.405, 6.09, 13.854], [10.044, 5.553, 9.403], [4.222, 6.594, 6.59], [9.805, 2.858, 10.342], [7.335, 3.823, 10.872], [10.227, 4.294, 7.247], [6.672, 10.283, 8.624], [1.99, 8.908, 11.63], [4.517, 0.778, 11.91], [5.058, 1.201, 6.244], [0.513, 3.539, 14.117], [3.952, 9.093, 5.846], [9.999, 0.204, 9.748], [4.401, 7.62, 5.31], [2.312, 8.982, 5.887], [0.42, 6.954, 7.024], [0.764, 8.052, 11.093], [8.428, 6.353, 7.522], [4.338, 3.137, 9.627], [5.656, 6.439, 7.333], [8.423, 7.145, 15.812], [4.059, 3.789, 8.185], [3.081, 1.148, 11.329], [3.211, 2.089, 10.025], [7.118, 3.203, 9.375], [4.502, 2.638, 5.794], [7.608, 0.792, 7.725], [0.862, 3.185, 7.722], [8.03, 2.126, 8.597], [6.896, 7.354, 11.183], [3.987, 8.464, 14.711], [0.172, 4.23, 10.162], [9.959, 5.845, 7.763], [2.048, 3.235, 6.622], [8.135, 7.99, 11.945], [10.395, 0.1, 8.158], [6.942, 7.021, 9.592], [1.39, 3.783, 9.148], [3.802, 5.15, 5.989], [4.355, 9.53, 9.761], [2.178, 10.367, 10.938], [8.996, 0.065, 7.296], [10.476, 1.133, 12.243], [6.068, 4.464, 11.665], [0.916, 9.347, 7.897], [10.383, 4.697, 13.197], [5.749, 2.357, 9.515], [5.766, 8.562, 11.357], [6.688, 1.162, 6.409], [0.459, 4.686, 11.685], [2.917, 7.122, 7.505], [8.738, 4.803, 13.253], [3.863, 10.6, 20.528], [1.149, 0.72, 20.233], [6.039, 9.371, 18.373], [7.091, 0.531, 24.612], [2.4, 6.733, 18.536], [8.243, 7.071, 18.445], [9.021, 6.308, 22.972], [4.237, 2.962, 20.392], [0.373, 6.435, 17.678], [10.285, 4.267, 22.23], [6.18, 3.774, 13.174], [7.653, 5.575, 19.883], [10.628, 4.356, 18.405], [6.9, 4.691, 15.379], [3.456, 3.556, 18.628], [5.223, 7.769, 19.734], [0.52, 2.633, 21.196], [5.618, 6.108, 23.481], [9.444, 7.871, 20.842], [5.945, 2.52, 21.502], [9.191, 10.155, 19.839], [3.931, 9.699, 23.44], [7.161, 10.317, 19.701], [10.716, 6.222, 21.644], [7.957, 7.886, 22.266], [3.622, 5.562, 19.65], [2.554, 3.05, 15.578], [8.272, 1.321, 17.627], [7.003, 5.109, 24.455], [1.194, 7.372, 19.985], [0.723, 7.808, 22.736], [5.851, 10.15, 23.421], [10.003, 7.903, 18.81], [2.138, 4.787, 17.694], [7.765, 2.974, 22.522], [6.773, 6.25, 21.58], [6.08, 1.898, 16.461], [4.22, 7.672, 21.408], [2.343, 2.771, 22.356], [1.074, 9.511, 18.324], [3.095, 0.842, 22.184], [6.416, 8.178, 23.592], [5.445, 7.172, 16.301], [7.136, 6.138, 16.925], [10.681, 3.614, 16.506], [6.736, 0.563, 21.804], [4.977, 4.394, 22.458], [6.753, 8.694, 20.771], [3.864, 6.839, 23.984], [3.269, 4.42, 21.498], [1.593, 3.921, 19.979], [7.639, 1.128, 15.581], [8.899, 9.565, 22.883], [10.243, 1.099, 22.327], [6.246, 1.554, 19.544], [9.256, 2.695, 24.561], [5.112, 3.862, 17.517], [2.192, 5.934, 21.949], [4.811, 1.585, 23.008], [6.887, 2.862, 18.17], [9.694, 5.421, 19.928], [8.533, 1.223, 23.442], [8.119, 4.5, 17.888], [10.537, 9.656, 21.657], [8.657, 4.35, 23.657], [6.117, 0.551, 14.362], [10.008, 2.582, 19.309], [6.901, 3.794, 20.07], [2.814, 7.966, 22.739], [1.81, 9.898, 22.488], [10.264, 0.714, 18.384], [2.85, 10.401, 18.789], [1.078, 1.476, 12.959], [7.692, 9.602, 15.519], [8.248, 2.583, 14.433], [2.212, 1.999, 12.412], [1.649, 9.108, 13.21], [3.413, 10.266, 16.781], [6.052, 6.217, 18.77], [1.813, 9.671, 15.341], [4.713, 3.449, 15.34], [4.48, 8.72, 10.843], [2.696, 1.823, 18.298], [9.354, 9.245, 17.384], [3.605, 8.329, 18.714], [2.638, 7.155, 16.411], [10.206, 8.88, 14.94], [1.601, 5.259, 15.582], [3.837, 5.522, 14.913], [6.448, 0.097, 12.293], [10.13, 7.934, 12.874], [5.322, 9.578, 16.132]]}, "run_times": ["melt and quench of 2 cells with the learned potential PET-MAD, 64 runs (164 atoms): 1,966 to 5,581 s each on 4 vCPUs (AMD EPYC, Intel Xeon).", "r²SCAN relaxation, 127 runs (164 atoms): 121 to 955 s each on 16 vCPUs (AMD EPYC, Intel Xeon).", "HSE06 single point, 4 runs (164 atoms): 541 to 671 s each on 16 vCPUs (AMD EPYC)."]}